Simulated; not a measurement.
{"material": "amorphous Hf₄₆Al₄₄La₅Si₅ oxynitride with 5% N", "nominal_atomic_percent": {"Al": 16.22, "Hf": 16.96, "La": 1.84, "N": 3.16, "O": 59.97, "Si": 1.84}, "how_its_cells_were_made": "The learned potential PET-MAD-S 1.6 cooled 6 melts of about 100 atoms (starting temperature 4100 to 4400 K) at 89 to 96 K/ps, with its pressure corrected to DFT's, to 45% of their starting temperature, and then to 300 K in a few ps. VASP, in r²SCAN+rVV10 without spin, then relaxed each glass's atoms and volume at 0 K. Springs kept the hot anions from pairing. So fast a quench leaves more disorder than a real glass has, and the composition may really crystallise or unmix.", "cell": "Number 3 of 6. One cell's values scatter about the glass's.", "atoms_in_the_cell": {"Al": 17, "Hf": 17, "La": 2, "N": 3, "O": 60, "Si": 1}, "structure": {"method": "A learned potential's quench, last relaxed in r²SCAN+rVV10 by our DFT code.", "cubic_cell_side_angstrom": 10.575, "positions_angstrom": {"Al": [[7.52, 3.88, 1.46], [0.98, 4.5, 6.12], [2.35, 3.06, 4.05], [7.85, 1.91, 7.61], [9.42, 8.29, 2.4], [2.18, 1.74, 6.74], [2.62, 6.62, 2.04], [10.16, 2.26, 5.3], [6.68, 9.47, 1.66], [3.68, 9.02, 0.37], [2.22, 4.03, 0.71], [7.43, 4.2, 6.1], [7.02, 6.56, 0.9], [10.1, 8.5, 9.84], [9.15, 8.38, 5.59], [2.88, 1.29, 9.76], [9.9, 5.57, 0.5]], "Hf": [[0.15, 10.56, 7.78], [5.42, 3.0, 9.17], [10.34, 2.75, 1.88], [8.57, 0.7, 10.53], [0.61, 7.13, 7.51], [2.67, 6.52, 5.0], [4.2, 9.0, 3.49], [7.73, 1.05, 3.6], [5.92, 10.23, 8.83], [1.21, 10.03, 1.64], [6.33, 9.75, 5.73], [1.32, 10.11, 4.86], [4.48, 4.14, 6.34], [6.21, 6.07, 4.22], [9.98, 5.69, 3.76], [10.55, 3.43, 8.77], [8.03, 6.15, 8.55]], "La": [[4.83, 1.9, 1.8], [4.63, 6.95, 8.14]], "N": [[2.67, 4.37, 5.34], [0.45, 4.1, 0.16], [3.96, 2.12, 6.56]], "O": [[4.6, 6.2, 5.7], [4.38, 10.35, 5.16], [6.27, 1.3, 5.08], [6.91, 2.57, 2.65], [0.81, 5.08, 7.85], [7.1, 0.32, 7.27], [3.03, 5.52, 0.81], [0.18, 8.82, 6.2], [4.35, 4.51, 8.32], [5.92, 8.15, 4.43], [1.58, 1.66, 4.84], [8.08, 5.42, 4.85], [5.96, 4.15, 4.98], [4.96, 8.74, 1.52], [0.11, 3.89, 4.62], [8.14, 9.75, 4.96], [2.52, 7.08, 7.05], [7.67, 7.99, 1.74], [8.67, 2.58, 0.7], [0.15, 1.01, 0.84], [9.92, 6.77, 9.6], [10.17, 8.99, 0.89], [9.18, 9.81, 9.14], [10.16, 0.59, 5.97], [1.87, 3.17, 2.33], [4.02, 2.27, 3.9], [3.29, 2.82, 10.54], [1.49, 6.07, 3.27], [9.16, 4.32, 2.4], [4.54, 1.12, 9.17], [9.62, 1.77, 3.58], [2.35, 8.23, 1.25], [10.03, 6.65, 1.88], [2.87, 0.05, 0.4], [3.94, 6.9, 3.25], [6.51, 5.53, 2.28], [1.55, 1.53, 8.68], [0.12, 9.51, 3.27], [6.01, 3.52, 0.39], [9.48, 1.63, 8.51], [0.71, 2.85, 6.82], [4.35, 8.95, 9.38], [8.21, 10.55, 1.94], [7.08, 1.58, 9.34], [2.64, 10.42, 3.05], [6.77, 5.63, 7.16], [0.89, 8.78, 8.78], [6.49, 3.15, 7.43], [6.57, 6.93, 9.79], [1.98, 10.56, 6.79], [9.19, 7.57, 4.04], [8.96, 7.38, 7.14], [8.15, 5.3, 0.28], [5.94, 8.72, 7.37], [2.58, 8.53, 4.7], [0.53, 6.2, 5.6], [5.88, 10.52, 2.91], [8.54, 2.74, 6.06], [8.85, 4.32, 8.41], [6.81, 10.03, 10.57]], "Si": [[4.63, 1.42, 5.2]]}}, "density": {"method": "The volume that VASP's r²SCAN+rVV10 gave after the learned potential's quench.", "known_error": "It was 4% from the measured density (root mean square) in 45 oxide glasses and dense films.", "g_per_cm3": 6.74}, "thermal_conductivity": {"method": "Calculated by the harmonic theory of Allen and Feldman, in r²SCAN+rVV10 without spin, by our plane-wave PAW DFT code. That relaxed the cell's atoms again at its volume, to 0.003 eV/Å, and found its force constants by perturbation theory, at 500 eV and Γ. They were interpolated to 4×4×4 wavevectors, with the long-ranged forces of the Born charges. A mode's diffusivity sums its couplings to the others by the heat flux, and we gave that sum's delta function a Gaussian's standard deviation of 1.3 meV, which is four spacings of the lower half of the modes. The modes have Bose–Einstein statistics, and the structure is frozen at every temperature. Anharmonicity, the long free paths of sound waves, any electrons' heat and a film's interfaces are left out.", "known_error": "It usually reads low, and it failed its check on films. For about 55 bulk oxide glasses at room temperature, it gave a median 0.8 of the measured value, and 0.65 to 1.1 for eight in ten. About a quarter of those were measured as diffusivities, which we multiplied by our own heat capacities. For 19 oxide and nitride films the median was 0.8 too, but that range was 0.5 to 1.6, and it predicted the changes between one laboratory's films no better than assuming none. In–Zn and In–Ga–Zn oxides read 0.45 to 0.75, and no oxide of Hf or Zr could be checked. Other temperatures are nearly unchecked, and the cold values can be much lower still, as Si₃N₄'s was at 100 K.", "at_300_k_w_per_m_k": 0.837, "along_x_y_and_z_at_300_k_w_per_m_k": [0.757, 0.913, 0.841], "by_temperature_w_per_m_k": {"100 K": 0.348, "150 K": 0.516, "200 K": 0.654, "250 K": 0.759, "300 K": 0.837, "400 K": 0.938, "500 K": 0.995, "600 K": 1.03}}, "dielectric_response": {"method": "Perturbation theory in r²SCAN+rVV10 by our DFT code, on a shifted 2×2×2 mesh, with the ions' part from the harmonic modes at Γ. One soft mode can dominate that part in a cell.", "known_error": "These weren't themselves checked against measurements. In 356 oxide cells both constants were a median 2% above those of a method in VASP, whose static constant erred by about 25% against measured oxides. That one was 1.6 to 1.8 times too high for five of nine films with much La or Zr, and only 0.4 to 0.6 of the four highest measured constants, those of Nb₂O₅, SrTa₂O₆, LaLuO₃ and a bismuth borate.", "electronic_dielectric_constant": 3.76, "static_dielectric_constant": 14.2, "mean_born_charges_e": {"Al": 2.89, "Hf": 4.68, "La": 4.19, "N": -2.56, "O": -2.21, "Si": 3.2}}, "run_times": ["r²SCAN+rVV10 relaxation, perturbation theory with a field and Allen–Feldman sums in our DFT code (100 atoms): 608 s on 16 vCPUs (AMD EPYC)."]}